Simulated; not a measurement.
{"formula": "Ti9Nb4Al11", "space_group": "Cmmm", "property": "magnetic ordering temperature, exchange couplings and magnons", "method": {"name": "r²SCAN linear response, with a classical Monte Carlo", "program": "The DFT code and UppASD 6.0.2"}, "notes": ["The spins are turned slightly, with all the electrons free to relax, and the energy is mapped on E = −Σ J e·e over pairs of unit vectors, so a positive J favours parallel spins.", "The response is on a k-mesh of 270 points, with 252 empty bands and a smearing of 0.1 eV.", "The model leaves out anisotropy, which can hold a collinear order against a small gain.", "The Curie–Weiss temperature is much rougher than an ordering temperature, and can have the wrong sign where couplings compete.", "A coupling's neighbours are the number of such pairs that an atom of its first site has, on average.", "An element's sites are numbered as they come in the structure.", "The remaining notes are on the crystal's structure and ground state.", "r²SCAN can give a metal moments that are too large, or that the real one lacks, and can choose the wrong order."], "caution": "Some of these results are doubtful; see the notes after them.", "structure": {"cell": {"a": 16.717, "b": 16.926, "c": 2.793}, "sites": [["Ti", "2a", 0, 0, 0], ["Ti", "8p", 0.085, 0.3811, 0], ["Ti", "8p", 0.2473, 0.124, 0], ["Nb", "8p", 0.0846, 0.1361, 0], ["Al", "2c", 0.5, 0, 0.5], ["Al", "4h", 0.1521, 0, 0.5], ["Al", "4h", 0.3284, 0, 0.5], ["Al", "4j", 0, 0.2594, 0.5], ["Al", "8q", 0.1678, 0.2554, 0.5]], "relaxed_in": "r²SCAN", "starting_structure": "a calculated one from the Alexandria database"}, "values": {"curie_temperature_K": null, "mean_field_temperature_K": null, "curie_weiss_temperature_K": 163, "model_keeps_the_order": false, "magnon_bandwidth_meV": null, "mean_spins_with_what_they_induce_μB": {"Ti1": 0.51, "Ti3": 0.42}, "chief_couplings": [{"pair": "Ti1–Ti1", "distance_Å": 2.79, "neighbours": 2, "J_meV": 21.5}, {"pair": "Ti3–Ti3", "distance_Å": 2.79, "neighbours": 2, "J_meV": 24.5}, {"pair": "Ti3–Ti3", "distance_Å": 4.2, "neighbours": 1, "J_meV": -9.4}, {"pair": "Ti3–Ti3", "distance_Å": 4.27, "neighbours": 1, "J_meV": -6.0}, {"pair": "Ti3–Ti3", "distance_Å": 5.04, "neighbours": 2, "J_meV": 4.5}, {"pair": "Ti3–Ti3", "distance_Å": 5.1, "neighbours": 2, "J_meV": 3.4}, {"pair": "Ti3–Ti3", "distance_Å": 5.59, "neighbours": 2, "J_meV": -4.0}, {"pair": "Ti1–Ti3", "distance_Å": 5.41, "neighbours": 8, "J_meV": -1.1}]}, "ground_state": {"method": "r²SCAN", "program": "dft", "energy_above_hull_meV_per_atom": 59, "magnetic_order": "ferromagnetic", "kind_of_order_is_decided_in_this_method": false}, "notes_on_the_results": {"notes": ["In this calculation it is a metal. The moment on Ti2 (0.25 μB) counts as induced, and not as a spin.", "All of one atom's couplings add up to: Ti1 +44.2, Ti3 +41.4 meV. The model fades them out between 7 and 14 Å, and each sum is of the faded ones, though the chief couplings are given whole.", "Cooled in UppASD, the model ends in a spiral or canted state, 2.7 meV per spin below this order. That gain is 11.4% of the cooled state's energy. In that state the Ti3–Ti3 pairs at 4.20 Å that are parallel in this order have a mean cosine of −0.98, and the Ti3–Ti3 pairs at 5.04 Å that are parallel in this order have a mean cosine of −0.98.", "In a classical Monte Carlo (UppASD) the cooled state orders at 71 K, against 187 K in mean field. Since that state isn't the collinear order that was calculated, neither of its temperatures is given as a value. Couplings from small turns may not hold so far from the calculated order, so they suggest only that turning some spins would lower it. Moments this small change their size as they turn, which the model leaves out, so the temperatures may be wrong by a factor of two or more.", "The remaining notes are on the crystal's structure and ground state.", "The magnetic order is undecided, since the lowest states are too close to rank with confidence."]}, "run_times": {"this_property": ["r²SCAN single point (24 atoms, 40 k-points, spin-polarised, light settings): 48 s on 4 vCPUs (Intel Xeon).", "r²SCAN single point with exchange couplings (24 atoms, 270 k-points, spin-polarised): 3.0 h on 16 vCPUs (Intel Xeon).", "UppASD, classical Heisenberg Monte Carlo temperature scan with the model's ground state (5 spins and 359 couplings per cell, supercells of some thousands of spins): 42 s on 16 vCPUs (AMD EPYC).", "Together these used 47 vCPU-hours."]}}